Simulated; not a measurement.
{"formula": "Co2RuIr2", "space_group": "P-3m1", "property": "electric field gradients and quadrupole couplings", "method": {"name": "r²SCAN", "program": "dft", "known_error": "These runs use the DFT code's usual PAW data, as the ground state did."}, "notes": ["The gradients are for atoms at rest. Vzz is the tensor's principal value of largest size. A coupling is the size of eQVzz/h, for the isotope's tabulated quadrupole moment Q (Stone, IAEA, INDC(NDS)-0833, 2021).", "Spin–orbit coupling is left out, which can move the gradients at and beside Ir. In our tests it moved some heavy elements' by next to nothing, and Bi's in Bi₂Se₃ by over half.", "The gradients are those of the magnetic state, whose order, uneven filling of the orbitals or slight distortion can give a site a gradient or an asymmetry that the structure's symmetry forbids. Where it makes a site's atoms differ, the largest is given. An NQR line leaves out the hyperfine field of that order, which would split it.", "The remaining notes are on the crystal's structure and ground state.", "r²SCAN puts the magnetic metals Cr, Fe and Co too low in energy beside many of their compounds, so one that has been made can seem unstable, most of all where that element is among its competing phases.", "r²SCAN can give a metal moments that are too large, or that the real one lacks, and can choose the wrong order."], "caution": "Some of these results are doubtful; see the notes after them.", "values": {"sites": {"Co": {"Vzz_1e21_V_per_m2": -1.92, "asymmetry": 0.0, "isotope": "59Co", "quadrupole_coupling_size_MHz": 19.5, "highest_NQR_line_MHz": 4.18}, "Ru": {"Vzz_1e21_V_per_m2": 0.51, "asymmetry": 0.0, "isotope": "101Ru", "quadrupole_coupling_size_MHz": 5.73, "highest_NQR_line_MHz": 1.72}, "Ir": {"Vzz_1e21_V_per_m2": 3.97, "asymmetry": 0.0, "Vzz_axis": "along c", "isotope": "191Ir", "quadrupole_coupling_size_MHz": 78.3, "highest_NQR_line_MHz": 39.2}}}, "structure": {"cell": {"a": 2.661, "c": 10.542}, "sites": [["Co", "2d", "1/3", "2/3", 0.4113], ["Ru", "1a", 0, 0, 0], ["Ir", "2d", "1/3", "2/3", 0.7913]], "relaxed_in": "r²SCAN", "starting_structure": "a calculated one from the Alexandria database"}, "ground_state": {"method": "r²SCAN", "program": "dft", "energy_above_hull_meV_per_atom": 62, "magnetic_order": "antiferromagnetic", "kind_of_order_is_decided_in_this_method": false}, "notes_on_the_results": {"notes": ["At Ir, a coarser mesh of k-points changes the gradient by 10%.", "By Löwdin's projections in the DFT code, Ir's d orbitals hold 7.90 electrons, and dxy + dx²−y² − (dxz + dyz)/2 − dz² is −0.12, with z along the axis of Vzz. These counts move charge from anions to cations, so they compare only between sites with like neighbours, and to about 0.03 electron. A positive imbalance makes Vzz more positive, but uneven p orbitals, which aren't counted, often outweigh it.", "The gradient at Ir is less sure than the known error says.", "At Co and Ru, a coarser mesh of k-points may change the gradient by up to a quarter, or by 0.04 × 10²¹ V/m² where it is small.", "The remaining notes are on the crystal's structure and ground state.", "The magnetic order is undecided, since the lowest states are too close to rank with confidence."]}, "run_times": {"this_property": ["r²SCAN single point with electric field gradients (10 atoms, 3,844 k-points, spin-polarised): 2.0 min on 16 vCPUs (Intel Xeon).", "r²SCAN single point with electric field gradients on a coarser k-mesh as a check (10 atoms, 1,521 k-points, spin-polarised): 59 s on 16 vCPUs (Intel Xeon).", "r²SCAN single point (10 atoms, 900 k-points, spin-polarised): 33 s on 16 vCPUs (AMD EPYC).", "Together these used 56 vCPU-minutes."]}}